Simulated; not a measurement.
{"formula": "Lu3TaO7", "space_group": "C222_1", "property": "electric field gradients and quadrupole couplings", "method": {"name": "r²SCAN", "program": "dft", "known_error": "In our tests on 74 crystals, 83 quadrupole couplings of various elements lay typically 10% from the measured ones, and within 25% four times in five, though small ones can be far off."}, "notes": ["The gradients are for atoms at rest. Vzz is the tensor's principal value of largest size. A coupling is the size of eQVzz/h, for the isotope's tabulated quadrupole moment Q (Stone, IAEA, INDC(NDS)-0833, 2021). A site's number counts its element's sites in the structure's order.", "Spin–orbit coupling is left out, which can move the gradients at and beside Lu and Ta. In our tests it moved some heavy elements' by next to nothing, and Bi's in Bi₂Se₃ by over half.", "The remaining notes are on the crystal's structure and ground state.", "In a wide-gap oxide of Ti, V, Nb, Ta, Mo or W, the gap in r²SCAN is typically 0 to 15% below the measured edge of absorption, by our tests.", "With spin–orbit coupling a gap in r²SCAN is usually too narrow, so it needn't be nearer the real one than the gap without."], "caution": "Some of these results are doubtful; see the notes after them.", "values": {"sites": {"Lu1": {"Vzz_1e21_V_per_m2": 25.0, "asymmetry": 0.56, "isotope": "175Lu", "quadrupole_coupling_size_MHz": 2111, "highest_NQR_line_MHz": 438}, "Lu2": {"Vzz_1e21_V_per_m2": -16.6, "asymmetry": 0.77, "isotope": "175Lu", "quadrupole_coupling_size_MHz": 1404, "highest_NQR_line_MHz": 282}, "Ta": {"Vzz_1e21_V_per_m2": 29.8, "asymmetry": 0.1, "isotope": "181Ta", "quadrupole_coupling_size_MHz": 2288, "highest_NQR_line_MHz": 490}, "O1": {"Vzz_1e21_V_per_m2": 1.13, "asymmetry": 0.51, "Vzz_axis": "at 53° to its shortest bond (to Lu)", "isotope": "17O", "quadrupole_coupling_size_MHz": 0.697, "highest_NQR_line_MHz": 0.2}, "O2": {"Vzz_1e21_V_per_m2": 1.0, "asymmetry": 0.93, "Vzz_axis": "along b", "isotope": "17O", "quadrupole_coupling_size_MHz": 0.617, "highest_NQR_line_MHz": 0.165}, "O3": {"Vzz_1e21_V_per_m2": -2.6, "asymmetry": 0.61, "Vzz_axis": "along a", "isotope": "17O", "quadrupole_coupling_size_MHz": 1.61, "highest_NQR_line_MHz": 0.454}, "O4": {"Vzz_1e21_V_per_m2": 2.2, "asymmetry": 0.44, "Vzz_axis": "at 74° to its shortest bond (to Ta)", "isotope": "17O", "quadrupole_coupling_size_MHz": 1.36, "highest_NQR_line_MHz": 0.394}, "O5": {"Vzz_1e21_V_per_m2": 1.37, "asymmetry": 0.27, "Vzz_axis": "at 70° to its shortest bond (to Ta)", "isotope": "17O", "quadrupole_coupling_size_MHz": 0.847, "highest_NQR_line_MHz": 0.251}}}, "structure": {"cell": {"a": 7.437, "b": 10.326, "c": 7.306}, "sites": [["Lu", "4a", 0.0393, 0, 0], ["Lu", "8c", 0.2321, 0.2675, 0.7595], ["Ta", "4a", 0.5028, 0, 0], ["O", "4b", 0, 0.1291, 0.25], ["O", "4b", 0, 0.5727, 0.25], ["O", "4b", 0, 0.8596, 0.25], ["O", "8c", 0.1794, 0.3698, 0.0477], ["O", "8c", 0.2075, 0.3763, 0.475]], "relaxed_in": "r²SCAN", "starting_structure": "a calculated one from the Materials Project"}, "ground_state": {"method": "r²SCAN", "program": "dft", "energy_above_hull_meV_per_atom": 14, "magnetic_order": "none"}, "notes_on_the_results": {"notes": ["By Löwdin's projections, O3's p orbital along the axis of Vzz holds 1.69 electrons, and the two across it 1.66 each on average; O4's p orbital along the axis of Vzz holds 1.64 electrons, and the two across it 1.67 each on average; O5's p orbital along the axis of Vzz holds 1.66 electrons, and the two across it 1.67 each on average. These counts move charge from anions to cations, so they compare only between sites with like neighbours, and to about 0.03 electron. In our tests an imbalance of under 0.2 electron followed the gradient poorly.", "Where the asymmetry is near 1, Vzz's sign and axis say little.", "The remaining notes are on the crystal's structure and ground state.", "Another structure of this formula, one built by analogy with a form of Er₃TaO₇, in space group P-1, lies 6 meV per atom below the crystal."]}, "run_times": {"this_property": ["r²SCAN single point with electric field gradients (22 atoms, 144 k-points): 40 s on 4 vCPUs (AMD EPYC).", "r²SCAN single point (22 atoms, 144 k-points): 51 s on 4 vCPUs (AMD EPYC).", "Together these used 6.1 vCPU-minutes."]}}